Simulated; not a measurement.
{"formula": "Tl3Mg2CdF9", "space_group": "P-3m1", "property": "relaxed structure and formation energy", "method": {"name": "r²SCAN", "program": "our DFT code", "known_error": "On oxides and halides in our tests, it missed measured formation enthalpies by 0.07 eV per atom and volumes by 1% on average. Its competing phases and elements may have used any of our builds. Put on one zero, their energies agreed within 0.13 meV per atom in nine of ten, but about one magnetic run in fifty ended in another state."}, "notes": ["A learned potential took the relaxation's first steps, and DFT finished it. No distortion of lower symmetry was looked for, except any that an order of spins or orbitals brings, so the crystal may be unstable against one.", "The values with spin–orbit coupling rest on a further run, with no atom moved. All the others leave it out. In our tests on six compounds, our DFT code and VASP differed by 0.01 eV per atom on average in the coupling's effect on the formation energy.", "The hull is built from a list of measured and predicted phases of these elements, in the same method. Most of those were relaxed by a learned potential and then loosely by DFT, which in a few left the potential's cell as it was.", "Without spin–orbit coupling, which lowers free atoms of Tl, Pb, Bi and Po, the cohesive energy is too high.", "A label such as Tl1 counts that element's sites, in the structure's order.", "The formation energy is relative to hcp Tl, hcp Mg, hcp Cd and F₂ molecules.", "Our list of phases has no other structure of this formula, so none was compared.", "Without spin–orbit coupling, the gap in r²SCAN of a halide of Tl or Pb is typically about 10% too narrow.", "With spin–orbit coupling a gap in r²SCAN is usually too narrow, so it needn't be nearer the real one than the gap without."], "structure": {"cell": {"a": 5.894, "c": 7.263}, "sites": [["Tl", "1a", 0, 0, 0], ["Tl", "2d", "1/3", "2/3", 0.3346], ["Mg", "2d", "1/3", "2/3", 0.8463], ["Cd", "1b", 0, 0, 0.5], ["F", "3e", 0.5, 0, 0], ["F", "6i", 0.1757, 0.8243, 0.6826]], "relaxed_in": "r²SCAN", "before_relaxation": {"source": "a calculated one from the Alexandria database", "space_group": "P-3m1", "cell": {"a": 5.992, "c": 7.393}, "sites": [["Tl", "1a", 0, 0, 0], ["Tl", "2d", "1/3", "2/3", 0.334], ["Mg", "2d", "1/3", "2/3", 0.8461], ["Cd", "1b", 0, 0, 0.5], ["F", "3e", 0.5, 0, 0], ["F", "6i", 0.1755, 0.8245, 0.6832]]}}, "values": {"formation_energy_eV_per_atom": -2.808, "energy_above_hull_meV_per_atom": 0, "cohesive_energy_eV_per_atom": 4.05, "band_gap_eV": 4.35, "gap_is_direct": false, "least_direct_gap_eV": 4.37, "density_g_per_cm3": 7.18, "volume_Å3_per_atom": 14.57, "magnetic_order": "none", "formation_energy_with_spin_orbit_eV_per_atom": -2.768, "band_gap_with_spin_orbit_eV": 4.18, "least_direct_gap_with_spin_orbit_eV": 4.2, "dimensions_of_bonding": 3, "is_polar": false, "nearest_neighbours_Å": {"Mg–F": 2.0, "Cd–F": 2.23, "Tl–F": 2.92}, "neighbours": {"Tl1": "12 F (6 at 2.92 and 6 at 2.95 Å) [TlF₁₂ cuboctahedron]", "Tl2": "12 F (6 at 2.95, 3 at 2.97 and 3 at 3.00 Å) [TlF₁₂ cuboctahedron]", "Mg": "6 F (3 at 2.00 and 3 at 2.03 Å) [MgF₆ octahedron]", "Cd": "6 F at 2.23 Å [CdF₆ octahedron]", "F1": "2 Mg at 2.03 Å (180° apart) and 4 Tl (2 at 2.95 and 2 at 2.97 Å)", "F2": "1 Mg at 2.00 Å, 1 Cd at 2.23 Å and 4 Tl (1 at 2.92, 2 at 2.95 and 1 at 3.00 Å)"}, "shortest_distances_of_other_pairs_Å": {"Tl–Mg": 3.55, "Tl–Cd": 3.61}, "lowest_mixture_of_other_formulas": [{"formula": "TlMgF3", "space_group": "Pm-3m", "share_of_atoms": 0.5, "formation_energy_eV_per_atom": -3.069, "structure_is_from": "the Materials Project"}, {"formula": "Tl3MgCd2F9", "space_group": "P-3m1", "share_of_atoms": 0.5, "formation_energy_eV_per_atom": -2.536, "structure_is_from": "Alexandria"}], "energy_above_that_mixture_meV_per_atom": -5}, "notes_on_the_results": {"notes": ["Through its 12 F, Tl1 shares faces with 6 Tl, 6 Mg and 2 Cd, and corners with 12 Tl. Through its 12 F, Tl2 shares faces with 6 Tl, 5 Mg and 3 Cd, and corners with 12 Tl. Through its 6 F, Mg shares faces with 8 Tl, and corners with 3 Mg (Mg–F–Mg 180°) and 3 Cd. Through its 6 F, Cd shares faces with 8 Tl, and corners with 6 Mg.", "The relaxed crystal is itself among the listed phases, one from Alexandria.", "No moments survive from a start with parallel spins.", "The band gap is indirect, from H to L. The least direct gap lies at L."]}, "run_times": {"relaxation_and_ground_state": ["The learned potential PET-MAD, first guess at the structure, which DFT may not use (15 atoms): 11 s on 4 vCPUs (AMD EPYC).", "Our DFT code, r²SCAN single point, 2 runs (15 atoms): 4 s (36 k-points) and 12 s (4×4×4 k-mesh, spin-polarised) on 4 vCPUs.", "Our DFT code, r²SCAN relaxation (15 atoms, 4×4×4 k-mesh, 5 steps): 9 s on 4 vCPUs (AMD EPYC).", "Our DFT code, r²SCAN relaxation (15 atoms, 240 k-points, 2 steps): 5 s on 16 vCPUs (Intel Xeon).", "Our DFT code, r²SCAN single point with band energies, 2 runs (15 atoms, 4×4×4 k-mesh): 5 s (bands at 11 k-points) and 9 s (bands at 40 k-points) on 4 vCPUs.", "Our DFT code, r²SCAN+SOC single point with band energies, 2 runs (15 atoms, 36 k-points): 13 s (bands at 10 k-points) and 14 s (with a search for the band edges over many further k-points) on 16 vCPUs (Intel Xeon).", "Together these used 12 vCPU-minutes."]}}